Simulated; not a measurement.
{"series": "AlH2(N(CH3)2)*, on the clean faces of conductors", "what_changes": "the face", "about": "These values are gathered from the members' own records, and the series may have further members that aren't given here. A pair of members is compared in the methods that have both. The methods disagree on it if two put it in opposite orders, each by more than any stated margin, and it's otherwise too close to tell if one is within that margin. Signs are counted likewise. A percentage is null where the mean size is within the margin. Agreement between methods doesn't show that they're right.", "quantities": [{"quantity": "the energy of AlH2(N(CH3)2)(g) → AlH2(N(CH3)2)*, in eV", "methods_and_checks": ["Plane-wave PAW DFT. rev-vdW-DF2 made the structures and vibrations, from starts that learned potentials proposed, and r²SCAN+rVV10, optB88-vdW and RPBE are single points on those structures. optB88-vdW is close kin to rev-vdW-DF2, so their agreement shows little, and RPBE has no dispersion, so it binds large fragments too weakly. A star marks what is adsorbed. Each fragment is alone in its cell on a clean face, where a film that grows is crowded and rough. Energies are electronic, with no zero-point energy unless they say so. Against 9 binding energies of H, O and small molecules on Ru, Rh and Ir, derived from measurements, the mean absolute error was 0.33 eV (29% of the mean size) in rev-vdW-DF2, 0.49 (43%) in r²SCAN+rVV10, 0.33 (29%) in optB88-vdW and 0.29 (25%) in RPBE. In rev-vdW-DF2, all of them were too strong. RPBE's error is mostly that of NH₃ and two alkanes, which it binds too weakly or not at all. In rev-vdW-DF2, 7 differences between them of over 0.2 eV (0.61 on average) were 25% off, and 100% had the right sign. So rev-vdW-DF2 missed our pass mark (0.2 eV and 25%, with differences under 50% off and 85% right in sign). Trends between faces are barely tested. No measured case had a halogen, a precursor or a large ligand, or was on Mo or a compound. In all 26 whole reactions that were checked against tabulated enthalpies (of metal halides, carbonyls and RuO₄), all four methods put the way from the gaseous precursor to the film too far uphill, by a mean 1.6 to 1.9 eV a molecule (47% to 57% of the mean size). Their spread doesn't show this error, and how it's shared among the steps is unknown."], "members": [{"member": "Al₃Sc(111)", "rev-vdW-DF2": -2.04, "r²SCAN+rVV10": -2.19, "optB88-vdW": -2.07, "RPBE": -1.1}, {"member": "Al₃Ta(110)", "rev-vdW-DF2": -2.46, "r²SCAN+rVV10": -2.74, "optB88-vdW": -2.43, "RPBE": -1.57}, {"member": "Al₃Ti(110)", "note": "In DFT 1 of its 4 starts didn't stay whole, and the lowest of those became AlH(N(CH3)2)* + H*, so this minimum may be a high and short-lived one, whose energy is no guide to how strongly the face binds it.", "rev-vdW-DF2": -2.26, "r²SCAN+rVV10": -2.51, "optB88-vdW": -2.23, "RPBE": -1.41}, {"member": "CoAl(110)", "rev-vdW-DF2": -3.55, "r²SCAN+rVV10": -4.09, "optB88-vdW": -3.39, "RPBE": -2.87}, {"member": "D0₂₃-ZrAl₃(110)", "rev-vdW-DF2": -2.51, "r²SCAN+rVV10": -2.76, "optB88-vdW": -2.48, "RPBE": -1.65}, {"member": "IrAl(110)", "rev-vdW-DF2": -3.66, "r²SCAN+rVV10": -4.28, "optB88-vdW": -3.47, "RPBE": -3.04}, {"member": "Mo(110)", "rev-vdW-DF2": -3.18, "r²SCAN+rVV10": -3.58, "optB88-vdW": -3.07, "RPBE": -1.98}, {"member": "NiAl(100)", "rev-vdW-DF2": -3.09, "r²SCAN+rVV10": -3.47, "optB88-vdW": -3.07, "RPBE": -2.05}, {"member": "NiAl(110)", "rev-vdW-DF2": -2.39, "r²SCAN+rVV10": -2.78, "optB88-vdW": -2.34, "RPBE": -1.38}, {"member": "Ni₂Al₃(10-11)", "rev-vdW-DF2": -2.65, "r²SCAN+rVV10": -2.86, "optB88-vdW": -2.7, "RPBE": -1.81}, {"member": "RhAl(110)", "rev-vdW-DF2": -3.19, "r²SCAN+rVV10": -3.69, "optB88-vdW": -3.02, "RPBE": -2.53}, {"member": "RuAl(100)", "rev-vdW-DF2": -2.71, "r²SCAN+rVV10": -2.96, "optB88-vdW": -2.72, "RPBE": -1.81}, {"member": "RuAl(110)", "rev-vdW-DF2": -3.82, "r²SCAN+rVV10": -4.32, "optB88-vdW": -3.67, "RPBE": -3.16}, {"member": "W(110)", "rev-vdW-DF2": -3.45, "r²SCAN+rVV10": -3.97, "optB88-vdW": -3.3, "RPBE": -2.26}, {"member": "γ-TiAl(110)", "rev-vdW-DF2": -2.27, "r²SCAN+rVV10": -2.55, "optB88-vdW": -2.25, "RPBE": -1.49}, {"member": "η₂-CuAl(001)", "rev-vdW-DF2": -2.59, "r²SCAN+rVV10": -2.9, "optB88-vdW": -2.63, "RPBE": -1.61}, {"member": "θ-CuAl₂(001)", "note": "In DFT 1 of its 5 starts didn't stay whole, and the lowest of those became AlH(N(CH3)2)* + H*, so this minimum may be a high and short-lived one, whose energy is no guide to how strongly the face binds it.", "rev-vdW-DF2": -2.27, "r²SCAN+rVV10": -2.57, "optB88-vdW": -2.31, "RPBE": -1.42}, {"member": "θ-CuAl₂(101)", "rev-vdW-DF2": -1.99, "r²SCAN+rVV10": -2.38, "optB88-vdW": -2.01, "RPBE": -1.04}], "agreement": {"margin": 0.05, "all methods but RPBE": {"on_each_member's_sign": {"agree": 18, "disagree": 0}, "on_each_pair's_order": {"agree": 139, "disagree": 1, "too_close_to_tell": 13}}, "all methods": {"on_each_member's_sign": {"agree": 18, "disagree": 0}, "on_each_pair's_order": {"agree": 134, "disagree": 5, "too_close_to_tell": 14}}, "r²SCAN+rVV10 against rev-vdW-DF2": {"on_each_member's_sign": {"agree": 18, "disagree": 0}, "on_each_pair's_order": {"agree": 143, "disagree": 0, "too_close_to_tell": 10}, "mean_difference": -0.362, "mean_absolute_difference_as_percent_of_the_mean_size": 13.0, "mean_absolute_difference_in_changes_between_members_as_percent_of_their_mean_size": 22.6}, "optB88-vdW against rev-vdW-DF2": {"on_each_member's_sign": {"agree": 18, "disagree": 0}, "on_each_pair's_order": {"agree": 143, "disagree": 0, "too_close_to_tell": 10}, "mean_difference": 0.0511, "mean_absolute_difference_as_percent_of_the_mean_size": 2.6, "mean_absolute_difference_in_changes_between_members_as_percent_of_their_mean_size": 14.0}, "RPBE against rev-vdW-DF2": {"on_each_member's_sign": {"agree": 18, "disagree": 0}, "on_each_pair's_order": {"agree": 139, "disagree": 3, "too_close_to_tell": 11}, "mean_difference": 0.883, "mean_absolute_difference_as_percent_of_the_mean_size": 31.7, "mean_absolute_difference_in_changes_between_members_as_percent_of_their_mean_size": 28.8}}}]}